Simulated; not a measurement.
{"formula": "UHfS4", "space_group": "Imma", "property": "magnetic ground state among collinear orders", "method": {"name": "r²SCAN+rVV10", "program": "dft", "known_error": "On compounds of Ce, Yb and the actinides in our tests, it told rightly whether a magnet has a net moment or is an antiferromagnet in 29 of 41, and gave moments to 30 of 43 that have no magnetic order. Its competing phases and elements may have used any of our builds. Put on one zero, their energies agreed within 0.13 meV per atom in nine of ten, but about one magnetic run in fifty ended in another state."}, "notes": ["The moments are spins alone, and a site's is that within a sphere whose radius is about 0.4 of its atom's shortest bond.", "A label such as S1 counts that element's sites, in the structure's order.", "The values with spin–orbit coupling rest on a further run, with no atom moved and the spins started along c. All the others leave it out. A small change in an actinide's spin doesn't show that the coupling matters little.", "The polarisation is averaged over about 0.1 eV.", "A partly filled 5f shell has several states in r²SCAN, and a calculation can end in one that is up to 0.1 eV per atom above the lowest, with another gap and another ranking of the magnetic orders.", "The moments on uranium are the spins alone, without the orbital moment, which opposes the spin and is usually as large or larger. The real moments on uranium, and their order, may be quite different, or they may vanish.", "r²SCAN+rVV10 can give a metal moments that are too large, or that the real one lacks, and can choose the wrong order."], "caution": "Some of these results are doubtful; see the notes after them.", "structure": {"cell": {"a": 7.269, "b": 8.099, "c": 10.654}, "sites": [["U", "4a", 0, 0, 0], ["Hf", "4c", 0.25, 0.25, 0.25], ["S", "8h", 0, 0.0293, 0.2522], ["S", "8i", 0.2457, 0.25, 0.0109]], "relaxed_in": "r²SCAN+rVV10", "starting_structure": "a calculated one from the Alexandria database"}, "values": {"magnetic_order": "ferromagnetic", "kind_of_order_is_decided_in_this_method": true, "net_moment_μB_per_formula_unit": 2.0, "magnetisation_T": 0.15, "site_moments_μB": {"U": 1.87, "Hf": 0.03, "S1": -0.03, "S2": -0.06}, "spin_polarisation_at_fermi_level_percent": 100, "whole_band_gap_of_the_insulating_spin_eV": 1.89, "with_spin_orbit": {"sizes_of_spin_moments_μB": {"U": 1.75}, "net_spin_moment_μB_per_formula_unit": 1.9}, "without_it_on_the_same_k_points": {"sizes_of_spin_moments_μB": {"U": 1.87}, "net_spin_moment_μB_per_formula_unit": 2.0}, "list_of_orders": [{"order": "parallel spins", "energy_meV_per_magnetic_atom": 0}, {"order": "spins opposed in none of the U–U pairs at 4.05 Å, 1/4 at 6.45 Å and half at 7.27 Å", "energy_meV_per_magnetic_atom": 8.4}, {"order": "spins opposed in none of the U–U pairs at 4.05 Å, half at 6.45 Å and all at 7.27 Å", "energy_meV_per_magnetic_atom": 13.6}, {"order": "spins opposed in none of the U–U pairs at 4.05 Å, all at 6.45 Å and none at 7.27 Å", "energy_meV_per_magnetic_atom": 24}, {"order": "spins opposed in all of the U–U pairs at 4.05 Å, half at 6.45 Å and all at 7.27 Å", "energy_meV_per_magnetic_atom": 45}]}, "ground_state": {"method": "r²SCAN+rVV10", "program": "dft", "energy_above_hull_meV_per_atom": 72}, "notes_on_the_results": {"notes": ["By their coarse meshes of k-points, the list's energies can be several meV off.", "This is the lowest state found from ten collinear starts. The list's distances and energies, per U, are from rougher runs with fewer k-points, on the structure relaxed from parallel spins. With the full k-points, and relaxed only where that promised a gain, the best other state of short period (spins opposed in none of the pairs at 4.05 Å, half at 6.45 Å and all at 7.27 Å) lies 13.8 meV per U higher. An order that turns over less often, as with two layers up and two down, or unevenly, as with one spin in four, lies closer to parallel spins, at +8.6 meV per U with the full k-points, but isn't counted as the best other state. The list leaves out further states, from +29 up.", "It is a half-metal, with its gap in the minority spin. r²SCAN puts the filled 5f levels of uranium too high and the empty ones too low, which can close a gap, and then makes its magnetic order and spin polarisation unreliable.", "The ground state's bands, in r²SCAN+rVV10, touch or overlap only slightly, and that functional can close a real gap.", "Spin–orbit coupling takes the ground state's density of states at the Fermi level from 0.20 to 0.27 per eV per atom."]}}